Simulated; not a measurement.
{"formula": "Ba2CdTe3", "space_group": "Pnma", "property": "large polarons", "method": {"name": "r²SCAN+rVV10, by Fröhlich's model and Feynman's solution of it, from the band masses, the Born charges and the vibrations at Γ, with the response to a field in r²SCAN", "program": "dft", "known_error": "In our tests on six simple semiconductors and halides, the electrons' coupling lay within 20% of the value that follows from measurements in five (listed by Devreese, arXiv:cond-mat/0004497) and was half of it in CuCl (whose measured phonon we took from memory), and holes, edges of d or f bands and compounds of Pb, Bi or Po weren't tested."}, "notes": ["Spin–orbit coupling is left out. Where an edge is made of the levels of Te, other than s levels, it can change that carrier's mass severalfold, and the other values change with the mass.", "Masses are in electron masses, at the polar phonons' energy from each band edge, and α is the Fröhlich coupling. The model leaves out short-range forces, which can trap a carrier whatever its α.", "The remaining notes are on the crystal's structure and ground state.", "The gap in r²SCAN+rVV10 is typically 20 to 30% too narrow, by our tests.", "With spin–orbit coupling a gap in r²SCAN+rVV10 is usually too narrow, so it needn't be nearer the real one than the gap without."], "caution": "The crystal's structure or ground state is in some doubt; see the notes after the results.", "structure": {"cell": {"a": 9.846, "b": 4.761, "c": 19.136}, "sites": [["Ba", "4c", 0.0734, 0.25, 0.2133], ["Ba", "4c", 0.2463, 0.25, 0.9616], ["Cd", "4c", 0.1301, 0.25, 0.6357], ["Te", "4c", 0.0115, 0.25, 0.403], ["Te", "4c", 0.1936, 0.25, 0.7794], ["Te", "4c", 0.3872, 0.25, 0.5714]], "relaxed_in": "r²SCAN+rVV10", "starting_structure": "a measured one from the Crystallography Open Database"}, "values": {"electron_frohlich_coupling": 1.52, "electron_polaron_binding_meV": 26, "electron_polaron_mass_m_e": 0.59, "hole_frohlich_coupling": 1.75, "hole_polaron_binding_meV": 30, "hole_polaron_mass_m_e": 0.93, "mean_longitudinal_polar_phonon_meV": 17}, "ground_state": {"method": "r²SCAN+rVV10", "program": "dft", "energy_above_hull_meV_per_atom": 0, "magnetic_order": "none"}, "notes_on_the_results": {"notes": ["ε∞ is 6.48 and ε₀ is 12.8, and 1/ε∞ − 1/ε₀, as a mean over directions, is 0.0761. The longitudinal polar modes that screen most lie between 13 and 20 meV.", "Electrons, at Γ: the conductivity mass is 0.43, and α uses ⟨√m⟩² = 0.48. Summed over the polar modes, α is 1.52, and with a mean phonon of 17 meV the length √(ħ/2mω) is 21.8 Å. The polaron is bound by 25.9 meV, and its mass is 0.59. With the band's anisotropy, the coupling adds to the polaron's mass, to first order, as α = 1.74 would in a round band. By direction and band, the masses run from about 0.24 to 1.2 or more, so one mass stands for them only roughly.", "Holes, at Γ: the conductivity mass is 0.61, and α uses ⟨√m⟩² = 0.66. Summed over the polar modes, α is 1.75, and with a mean phonon of 17 meV the length √(ħ/2mω) is 18.5 Å. The polaron is bound by 30.3 meV, and its mass is 0.93. With the band's anisotropy, the coupling adds to the polaron's mass, to first order, as α = 2.21 would in a round band. By direction and band, the masses run from about 0.23 to 2.0 or more, so one mass stands for them only roughly.", "Each band within 0.12 eV of an edge is calculated out to 0.4 Å⁻¹ from it, and interpolated smoothly between the calculated directions. The conductivity mass is from the carriers' mean squared speed in those bands, by Boltzmann's weights. Their kT is set to two fifths of the phonons' energy, so that a parabolic band's current would be carried at that energy.", "For the coupling and the range of masses, a band is taken as a parabola in each direction, which understates α and the polaron's mass where it flattens further out. Where it doesn't reach the phonons' energy, the parabola is fitted where it comes nearest to that, and is rough. In the coupling, a split-off band counts by its Boltzmann factor at 300 K, or is left out if it's over 0.04 eV away and flat in some direction. A polaron's mass is the conductivity mass times the factor that Feynman's whole solution gives for the ellipsoid that best fits its band.", "The remaining notes are on the crystal's structure and ground state.", "The ground state's band edges weren't searched for again with spin–orbit coupling, so its gap with that may be too wide."]}, "run_times": {"this_property": ["r²SCAN+rVV10 finite-difference Γ-point phonons with their ground state (24 atoms, 16 k-points): 4.9 min on 16 vCPUs (Intel Xeon).", "r²SCAN DFPT permittivity and Born charges with their ground state (24 atoms, 16 k-points, 64-point k-mesh for the density and further k-points of its own for the field's response): 15 min on 4 vCPUs (Intel Xeon 6975P-C).", "r²SCAN+rVV10 single point with band energies (24 atoms, 12 k-points, bands at 56 k-points): 51 s on 16 vCPUs (Intel Xeon).", "Together these used 2.5 vCPU-hours."]}}